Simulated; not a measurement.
{"formula": "TaRu2", "space_group": "Pnma", "property": "Mössbauer parameters", "of": {"nucleus": "99Ru"}, "method": {"name": "r²SCAN", "program": "dft", "known_error": "In our tests its isomer shifts missed 11 measured ones by 0.06 mm/s on average, of a range of 1.9."}, "notes": ["The parameters are for atoms at rest. Velocities are for the γ ray of 89.4 keV. The coupling is eQVzz, for the excited level's tabulated quadrupole moment Q of +231 mb (Stone, IAEA, INDC(NDS)-0833, 2021). A site's number counts its element's sites in the structure's order.", "The isomer shift is against Ru metal, from the density at the nucleus by a straight line that is fitted to the measured shifts of 11 sites. Four of those are complex ions, which we calculated in salts of our own choice. We haven't compared this nucleus's calculated couplings with measured ones.", "Spin–orbit coupling is left out, which can move the gradients at and beside Ta. In our tests it moved some heavy elements' by next to nothing, and Bi's in Bi₂Se₃ by over half.", "Where the asymmetry is near 1, the signs and Vzz's axis say little."], "structure": {"cell": {"a": 5.366, "b": 4.224, "c": 7.952}, "sites": [["Ta", "4c", 0.1799, 0.25, 0.1042], ["Ru", "4c", 0.0468, 0.25, 0.7726], ["Ru", "4c", 0.1705, 0.25, 0.4394]], "relaxed_in": "r²SCAN", "starting_structure": "a calculated one from the Alexandria database"}, "values": {"sites": {"Ru1": {"isomer_shift_mm_per_s": -0.06, "quadrupole_coupling_mm_per_s": -0.3, "Vzz_1e21_V_per_m2": -3.87, "asymmetry": 0.84, "Vzz_axis": "at 73° to its shortest bond (to Ta)"}, "Ru2": {"isomer_shift_mm_per_s": -0.09, "quadrupole_coupling_mm_per_s": 0.32, "Vzz_1e21_V_per_m2": 4.07, "asymmetry": 0.78, "Vzz_axis": "along a (towards a neighbouring Ta)"}}, "mean_isomer_shift_mm_per_s": -0.08}, "ground_state": {"method": "r²SCAN", "program": "dft", "energy_above_hull_meV_per_atom": 41, "magnetic_order": "none"}, "notes_on_the_results": {"notes": ["By Löwdin's projections, Ru1's d orbitals hold 7.28 electrons, and dxy + dx²−y² − (dxz + dyz)/2 − dz² is −0.03, with z along the axis of Vzz; Ru2's d orbitals hold 7.35 electrons, and dxy + dx²−y² − (dxz + dyz)/2 − dz² is +0.06, with z along the axis of Vzz. These counts move charge from anions to cations, so they compare only between sites with like neighbours, and to about 0.03 electron. A positive imbalance makes Vzz more positive, but uneven p orbitals, which aren't counted, often outweigh it."]}, "run_times": {"this_property": ["r²SCAN single point with electric field gradients, 2 runs (12 atoms): 10 s (1,056 k-points) and 10 s (504 k-points) on 16 vCPUs (AMD EPYC).", "r²SCAN single point (12 atoms, 504 k-points): 11 s on 16 vCPUs (AMD EPYC).", "Together these used 8.3 vCPU-minutes."]}}